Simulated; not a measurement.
{"series": "The hops that limit the travel of guests between the sites in zinc-blende ZnSe, at the charge +2", "what_changes": "the guest", "about": "These values are gathered from the members' own records, and the series may have further members that aren't given here. A pair of members is compared in the methods that have both. The methods disagree on it if two put it in opposite orders, each by more than any stated margin, and it's otherwise too close to tell if one is within that margin. Signs are counted likewise. A percentage is null where the mean size is within the margin. Agreement between methods doesn't show that they're right.", "quantities": [{"quantity": "the migration volume, in Å³", "methods_and_checks": ["Plane-wave PAW DFT, from supercells' stresses, with each method on its own lattice. This kind missed its check against measurements. The main methods missed five measured migration volumes, all small, by 93% of their mean size on average. Only one was in a host with a gap, germanium, where r²SCAN has the right sign but over twice the size. No saddle's anisotropy was checked. A migration volume can depend on the supercell's size, mostly in oxides and Ge. In r²SCAN a larger supercell changed 13 of 77 migration volumes by over 10% and 0.5 Å³, with a median of 19% among those. Ten of them were among the 32 in oxides, and two among the five in Ge."], "members": [{"member": "an interstitial Be", "r²SCAN": -3.1, "HSE06": -4.1, "PBEsol": -4.4}, {"member": "an interstitial C", "r²SCAN": 1.8, "HSE06": 0.0, "PBEsol": 3.0}, {"member": "an interstitial Ca", "r²SCAN": 11.3, "HSE06": 12.6, "PBEsol": 10.0}, {"member": "an interstitial Cr", "r²SCAN": 9.6, "HSE06": 10.6, "PBEsol": 9.2}, {"member": "an interstitial Fe", "r²SCAN": 1.3, "HSE06": 0.3, "PBEsol": 1.3}, {"member": "an interstitial Ge", "r²SCAN": 6.4, "HSE06": 7.0, "PBEsol": 4.8}, {"member": "an interstitial Hf", "note": "The atom that moves most is Zn. In its lowest form the added Hf has taken a site of Zn, and the atom between the sites is the Zn that it ousted.", "r²SCAN": -6.5, "HSE06": -6.2, "PBEsol": -8.8}, {"member": "an interstitial Mg", "r²SCAN": 1.5, "HSE06": 1.2, "PBEsol": 1.6}, {"member": "an interstitial Mn", "r²SCAN": 1.9, "HSE06": 1.5, "PBEsol": 2.4}, {"member": "an interstitial Ru", "note": "The atom that moves most is Zn. By the search, a change of spin on the way could lower the barrier.", "r²SCAN": 16.6, "HSE06": 18.6, "PBEsol": 15.8}, {"member": "an interstitial Si", "r²SCAN": 16.3, "HSE06": 17.4, "PBEsol": 15.3}, {"member": "an interstitial Ta", "note": "The atom that moves most is Zn. By the search, a change of spin on the way could lower the barrier.", "r²SCAN": 13.7, "HSE06": 13.9, "DD-r²SCAN": 14.0}], "agreement": {"margin": 0.7, "all methods": {"on_each_member's_sign": {"agree": 10, "disagree": 0, "too_close_to_tell": 2}, "on_each_pair's_order": {"agree": 59, "disagree": 1, "too_close_to_tell": 6}}, "HSE06 against r²SCAN": {"on_each_member's_sign": {"agree": 10, "disagree": 0, "too_close_to_tell": 2}, "on_each_pair's_order": {"agree": 59, "disagree": 0, "too_close_to_tell": 7}, "mean_difference": 0.167, "mean_absolute_difference_as_percent_of_the_mean_size": 12.2, "mean_absolute_difference_in_changes_between_members_as_percent_of_their_mean_size": 14.7}, "PBEsol against r²SCAN": {"on_each_member's_sign": {"agree": 11, "disagree": 0}, "on_each_pair's_order": {"agree": 48, "disagree": 0, "too_close_to_tell": 7}, "mean_difference": -0.627, "mean_absolute_difference_as_percent_of_the_mean_size": 13.8, "mean_absolute_difference_in_changes_between_members_as_percent_of_their_mean_size": 13.7}}}]}